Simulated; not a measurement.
{"formula": "Ni3S2", "space_group": "R32", "property": "phonon spectrum", "method": {"name": "harmonic phonons by finite displacements in r²SCAN", "program": "The DFT code for the forces and phonopy 4.13 for the interpolation, with our own scripts for the force constants and sums", "known_error": "In our tests on crystals that r²SCAN makes metals without moments, the entropy at 298 K was typically 2% from the measured one and at worst 13% too low (13 crystals), the highest optical frequency at Γ, without any longitudinal shift, typically 4% and at worst 14% (14), and the zone's boundary wasn't tested."}, "notes": ["The force constants are from frozen waves at 6 distinct wavevectors, on a superlattice that is at least 11 Å across.", "The electrons are smeared by 0.15 eV, which weakens any anomaly that comes from the Fermi surface.", "The sums over the modes are given whether or not the crystal survives to each temperature, and leave out anharmonicity, thermal expansion and the electrons' part.", "The k-points can move a metal's low modes far: in our tests a denser mesh raised one by half in one metal, and made a large imaginary one real in another.", "An instability that the Fermi surface causes between the calculated wavevectors could be missed, as could a weak one to a uniform strain.", "The Debye temperature is that of a Debye spectrum with the same mean frequency, and can lie far from the usual one, which rests on the sound waves.", "The dispersion's lines are in the reciprocal axes of the conventional cell, and run from Γ up to the wave that doubles the primitive cell. A point with * is interpolated, which is least sure for the lowest branches, and can make a real mode imaginary.", "Wavevectors q are in the reciprocal axes of the conventional cell."], "structure": {"cell": {"a": 5.676, "c": 7.06}, "sites": [["Ni", "9d", 0.7449, 0, 0], ["S", "6c", 0, 0, 0.2455]], "relaxed_in": "r²SCAN", "starting_structure": "a measured one from the Crystallography Open Database"}, "values": {"has_imaginary_modes": false, "highest_frequency_cm-1": 373, "optical_frequencies_at_gamma_cm-1": [193, 206, 206, 215, 238, 238, 304, 306, 306, 342, 357, 357], "frequencies_at_zone_boundary_cm-1": {"q = (1/2, 0, 1/2)": [101, 113, 151, 168, 170, 203, 204, 227, 252, 315, 315, 329, 337, 341, 353], "q = (0, 1/2, 1)": [114, 128, 151, 157, 173, 198, 221, 222, 250, 291, 315, 330, 343, 366, 373], "q = (0, 0, 3/2)": [130, 130, 153, 185, 185, 203, 203, 240, 246, 319, 327, 327, 340, 350, 350]}, "dispersion_cm-1": {"(ζ, 0, 0)": {"ζ = 0": [0, 0, 0, 193, 206, 206, 215, 238, 238, 304, 306, 306, 342, 357, 357], "ζ = 3/8*": [73, 81, 137, 170, 193, 199, 220, 238, 241, 298, 313, 325, 337, 350, 359], "ζ = 3/4*": [115, 132, 143, 157, 186, 207, 213, 236, 240, 300, 317, 329, 345, 350, 363], "ζ = 9/8*": [114, 124, 147, 162, 188, 207, 221, 230, 242, 304, 314, 331, 347, 351, 359], "ζ = 3/2": [114, 128, 151, 157, 173, 198, 221, 222, 250, 291, 315, 330, 343, 366, 373]}, "(ζ, ζ, 0)": {"ζ = 0": [0, 0, 0, 193, 206, 206, 215, 238, 238, 304, 306, 306, 342, 357, 357], "ζ = 1/6*": [56, 62, 112, 177, 198, 205, 217, 239, 240, 299, 311, 318, 344, 344, 359], "ζ = 1/4*": [81, 89, 149, 165, 194, 197, 215, 240, 240, 297, 313, 330, 334, 349, 363], "ζ = 1/3*": [101, 110, 156, 159, 186, 199, 213, 236, 243, 294, 313, 330, 338, 357, 367], "ζ = 1/2": [114, 128, 151, 157, 173, 198, 221, 222, 250, 291, 315, 330, 343, 366, 373]}, "(0, 0, ζ)": {"ζ = 0": [0, 0, 0, 193, 206, 206, 215, 238, 238, 304, 306, 306, 342, 357, 357], "ζ = 3/8*": [52, 54, 101, 187, 191, 197, 219, 227, 249, 305, 314, 317, 331, 350, 362], "ζ = 3/4": [99, 99, 152, 166, 182, 190, 227, 233, 245, 307, 311, 325, 341, 350, 360], "ζ = 9/8*": [115, 127, 157, 161, 191, 217, 221, 222, 242, 312, 314, 332, 346, 352, 352], "ζ = 3/2": [130, 130, 153, 185, 185, 203, 203, 240, 246, 319, 327, 327, 340, 350, 350]}}, "density_of_states": {"bin_width_cm-1": 20, "percent_of_modes": [0, 0, 1, 1, 2, 5, 5, 7, 7, 8, 10, 7, 6, 0, 3, 10, 11, 9, 6]}, "mean_frequency_cm-1": 240, "mean_frequency_by_element_cm-1": {"Ni": 201, "S": 298}, "debye_temperature_of_the_mean_frequency_K": 460, "widest_gap_cm-1": 30, "branch_groups": [{"branches": 9, "range_cm-1": [0, 261], "kinetic_energy_percent": {"Ni": 85, "S": 15}}, {"branches": 6, "range_cm-1": [291, 373], "kinetic_energy_percent": {"S": 77, "Ni": 23}}], "zero_point_energy_meV_per_atom": 44.6, "vibrational_free_energy_meV_per_atom": {"50 K": 44, "100 K": 43, "200 K": 31, "298 K": 10, "600 K": -96, "1000 K": -294}, "vibrational_entropy_J_per_K_mol_atoms": {"50 K": 1.2, "100 K": 5.8, "200 K": 16.5, "298 K": 24.8, "600 K": 41.1, "1000 K": 53.6}, "isochoric_heat_capacity_J_per_K_mol_atoms": {"50 K": 3.2, "100 K": 10.9, "200 K": 19.3, "298 K": 22.1, "600 K": 24.2, "1000 K": 24.7}, "isochoric_specific_heat_at_298_K_J_per_g_K": 0.46, "mean_on_site_force_constant_N_per_m": {"Ni": 157, "S": 178}, "rms_displacement_along_one_axis_at_298_K_Å": {"Ni": 0.073, "S": 0.07}, "rms_displacement_along_one_axis_at_0_K_Å": {"Ni": 0.041, "S": 0.045}, "rms_displacement_by_axis_at_298_K_Å": {"Ni": {"c": 0.072, "perpendicular to c": 0.074}, "S": {"c": 0.071, "perpendicular to c": 0.07}}}, "measured": ["The measured heat capacity is 23.65 J/(K·mol of atoms), at 298 K (assessed by Robie and Hemingway, U.S. Geological Survey Bulletin 2131, 1995).", "The measured standard entropy is 26.76 J/(K·mol of atoms), at 298.15 K, from the low-temperature heat capacity (Majzlan et al., American Mineralogist, 2022).", "The measured highest Raman-active phonon that isn't an LO mode is 350 cm⁻¹, at room temperature, by Raman spectroscopy, on a sulphurised nickel electrode (Haghverdi Khamene et al., ChemSusChem, 2026).", "A measured heat capacity is at constant pressure, and so tends to lie above one at constant volume. It also includes any share of the spins and of the conduction electrons.", "A measured entropy includes any share of the spins and of the conduction electrons, and what expansion adds, which a value at a fixed volume leaves out.", "A measured frequency includes anharmonicity, which a harmonic one leaves out, and a mode that the measurement doesn't see can lie higher.", "Measured: heat capacity 118.24 J/(mol K) (heazlewoodite, 298 K).", "Measured: heat capacity 117.74 J/(mol K) (298 K).", "Measured: heat capacity 28.12 cal/(mol K) (293 K).", "Measured: highest zone-centre phonon 351 cm⁻¹ (Raman).", "Measured: standard entropy 133.9 J/(mol K) (298 K).", "Measured: standard entropy 32 cal/(mol K) (298 K, includes extrapolation below 51 K, low-temperature calorimetry).", "Measured: standard entropy 32 cal/(mol K), or 26.8 J/(K·mol of atoms) (298 K, includes extrapolation below 51 K, low-temperature calorimetry)."], "ground_state": {"method": "r²SCAN", "program": "dft", "energy_above_hull_meV_per_atom": 0, "magnetic_order": "none"}, "notes_on_the_results": {"notes": ["The zone's boundary is listed only where a wave doubles the cell. The softest mode there has 80% of its kinetic energy on Ni and 20% on S, and moves the atoms mostly perpendicular to c. Ni moves furthest."]}, "run_times": {"this_property": ["r²SCAN single point (5 atoms, 1,568 k-points): 18 s on 4 vCPUs (AMD EPYC).", "r²SCAN single point, 36 runs: from 14 s (5 atoms, 1,568 k-points) to 80 s (20 atoms, 392 k-points) on 16 vCPUs (AMD EPYC), summing to 24 min.", "phonopy, phonon spectrum and thermal properties from given force constants (5 atoms): 2 s on 4 vCPUs (AMD EPYC).", "phonopy, phonon density of states from given force constants (5 atoms): 2 s on 4 vCPUs (AMD EPYC).", "phonopy, phonon dispersion from given force constants (5 atoms): 2 s on 4 vCPUs (AMD EPYC).", "Together these used 6.4 vCPU-hours."]}}